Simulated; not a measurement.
{"formula": "Hf3Zr7Ga3Sb3", "space_group": "P-62m", "property": "Mössbauer parameters", "of": {"nucleus": "121Sb"}, "method": {"name": "r²SCAN", "program": "dft", "known_error": "In our tests its isomer shifts missed 16 measured ones by 0.5 mm/s on average, and its quadrupole couplings missed 83 measured ones of various elements, three of them Sb's, by 10% in the median."}, "notes": ["The parameters are for atoms at rest. Velocities are for the γ ray of 37.13 keV. The coupling is eQVzz, for the ground level's tabulated quadrupole moment Q of −543 mb (Stone, IAEA, INDC(NDS)-0833, 2021).", "The isomer shift is against InSb, from the density at the nucleus by a straight line that is fitted to the measured shifts of 16 sites. In our tests that line put InSb itself at +0.47 mm/s, and not at zero. How well it ranks similar crystals hasn't been tested.", "Spin–orbit coupling is left out, which can move the gradients at and beside Hf and Sb. In our tests it moved some heavy elements' by next to nothing, and Bi's in Bi₂Se₃ by over half."], "structure": {"cell": {"a": 8.285, "c": 5.676}, "sites": [["Hf", "3f", 0.2444, 0, 0], ["Zr", "3g", 0.7488, 0, 0.5], ["Zr", "4h", "1/3", "2/3", 0.2572], ["Ga", "3g", 0.3868, 0, 0.5], ["Sb", "3f", 0.6053, 0, 0]], "relaxed_in": "r²SCAN", "starting_structure": "a calculated one, made by putting other elements into a structure from the Materials Project or the Crystallography Open Database and relaxing it with the learned potential PET-OMat"}, "values": {"sites": {"Sb": {"isomer_shift_mm_per_s": 2.29, "quadrupole_coupling_mm_per_s": 4.47, "Vzz_1e21_V_per_m2": -10.2, "asymmetry": 0.73, "Vzz_axis": "at right angles to c"}}}, "ground_state": {"method": "r²SCAN", "program": "dft", "energy_above_hull_meV_per_atom": 64, "magnetic_order": "none"}, "notes_on_the_results": {"notes": ["By Löwdin's projections, Sb's valence shell holds 1.40 s and 3.63 p electrons, of which the p orbital along the axis of Vzz holds 1.25 electrons, and the two across it 1.19 each on average. These counts move charge from anions to cations, so they compare only between sites with like neighbours, and to about 0.03 electron. In our tests an imbalance of under 0.2 electron followed the gradient poorly. In a few test crystals an s electron was worth about −19 mm/s of shift, and a p electron +1."]}, "run_times": {"this_property": ["r²SCAN single point with electric field gradients (16 atoms, 704 k-points): 53 s on 16 vCPUs (Intel Xeon).", "r²SCAN single point with electric field gradients (16 atoms, 324 k-points): 1.7 min on 4 vCPUs (Intel Xeon).", "r²SCAN single point (16 atoms, 324 k-points): 2.5 min on 4 vCPUs (Intel Xeon).", "Together these used 31 vCPU-minutes."]}}